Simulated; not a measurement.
{"formula": "SrLaTi2O6", "space_group": "Pc", "property": "orbital make-up of the electronic states", "method": {"name": "r²SCAN+U (U = 1.4 eV on Ti), with Löwdin's projections of the states", "program": "our DFT code", "known_error": "In our tests on eleven compounds of Cr to Ni, VASP's U, which acts on other orbitals than our DFT code's, gave the d states 1 to 9 points more of the valence edge, in one made the lowest empty state another band's, and moved the d states' centre up by up to 0.4 eV and the anion's p down by up to 0.6 in the five where those were compared, while another choice of orbitals often changes a share by 10 to 60% of itself."}, "notes": ["Our DFT code projects the states on free atoms' orbitals, made orthogonal by Löwdin's method, and our own script averages over energy, so counts and shares are approximate.", "A shell's centre is the mean energy of the middle 80% of its filled states, over all its element's atoms, and its marks are the means around their 10% and 90% points. Its count includes its share of the bonds, so a formally empty shell has one too.", "What a shell has below the lowest energy that is counted, as in the 2s bands of N, O and F, is left out, so its count can be short.", "Energies are from the valence-band top, and states are counted down to −12 eV. A shell may have gaps between its marks, so its centre is a mean and needn't be a level. Weight in a distant band can pull a mark far out, and the centre too.", "The U lowers the filled states of the shell that it acts on and raises the empty ones, so these figures depend on its size.", "The shares of the highest filled and the lowest empty state are means over any states that are degenerate with them. Those within 0.3 eV can differ, since a flatter band nearby can outweigh that state.", "The rest of the states lies in shells that aren't named, such as most elements' outer s, or in no orbital, as between the atoms. Most metals' empty p shells aren't projected on, so their neighbours' counts and shares take in part of that weight.", "The empty d shell of Sr is projected on for the shares, and not for the counts.", "The d shells of Sr and La are wide enough to take in part of the neighbours' states, so their weight in the filled states can be too high.", "The f shell of La is empty in the free atom, so its count is mixed in from other states, and its weight in the filled states depends much on the projection.", "The remaining notes are on the crystal's structure and ground state.", "r²SCAN+U can choose the wrong magnetic order, or give one to a crystal that really has none.", "A U can give moments to a compound with one d electron that really has none, as it does the metal SrVO₃, and VO₂, whose ions really pair.", "With a U, an order of the d orbitals can distort a crystal far more than it really does."], "caution": "The crystal's structure or ground state is in some doubt; see the notes after the results.", "structure": {"cell": {"a": 5.573, "b": 5.553, "c": 9.635, "beta": 124.87}, "sites": [["Sr", "2a", 0, 0.2283, 0], ["La", "2a", 0.4927, 0.2788, 0.4989], ["Ti", "2a", 0.2474, 0.248, 0.7501], ["Ti", "2a", 0.7456, 0.2495, 0.2488], ["O", "2a", 0.0036, 0.4763, 0.7789], ["O", "2a", 0.0721, 0.0292, 0.2838], ["O", "2a", 0.4387, 0.4817, 0.2201], ["O", "2a", 0.4959, 0.0314, 0.7149], ["O", "2a", 0.5446, 0.26, 0.9942], ["O", "2a", 0.9354, 0.2428, 0.5045]], "relaxed_in": "r²SCAN+U (U = 1.4 eV on Ti)", "starting_structure": "a guess, made by putting other elements into another crystal's structure, and relaxing or resizing it with learned potentials"}, "values": {"filled_shells": {"La 5d": {"electrons_per_atom": 1.1, "centre_eV": -5.57, "lower_mark_eV": -6.8, "upper_mark_eV": -3.9}, "La 4f": {"electrons_per_atom": 0.2, "centre_eV": -4.52, "lower_mark_eV": -6.2, "upper_mark_eV": -2.4}, "Ti 3d": {"electrons_per_atom": 2.0, "centre_eV": -4.98, "lower_mark_eV": -6.7, "upper_mark_eV": -0.2}, "O 2p": {"electrons_per_atom": 5.0, "centre_eV": -5.02, "lower_mark_eV": -6.6, "upper_mark_eV": -3.5}}, "shares_within_0.3_eV_of_the_valence_band_top_percent": {"Ti 3d": 80, "O 2p": 14, "La 4f": 2, "La 5d": 2, "Sr 4d": 1, "the rest": 1}, "shares_within_0.3_eV_of_the_conduction_band_bottom_percent": {"Ti 3d": 88, "O 2p": 5, "La 5d": 3, "La 4f": 2, "Sr 4d": 1, "the rest": 1}, "shares_of_the_highest_filled_state_percent": {"Ti 3d": 76, "O 2p": 16, "La 5d": 4, "La 4f": 1, "Sr 4d": 1, "the rest": 1}, "shares_of_the_lowest_empty_state_percent": {"Ti 3d": 90, "La 5d": 4, "O 2p": 3, "Sr 4d": 2, "La 4f": 1, "the rest": 1}, "other_spins_edge_below_the_valence_band_top_eV": 3.16, "other_spins_edge_above_the_conduction_band_bottom_eV": 0.31, "top_and_bottom_have_opposite_spins": false}, "ground_state": {"method": "r²SCAN+U", "program": "our DFT code", "energy_above_hull_meV_per_atom": 4, "magnetic_order": "ferromagnetic"}, "notes_on_the_results": {"notes": ["The remaining notes are on the crystal's structure and ground state.", "The crystal's relaxation began in space group Pmn2_1 with 20 atoms in the primitive cell, and didn't keep that symmetry.", "The electrons with a U may settle in several states, and this is the lowest that a search found in this cell."]}, "run_times": {"this_property": ["Our DFT code, r²SCAN+U single point with density of states, 2 runs (20 atoms, 144 k-points, 700-point k-mesh for the density of states, spin-polarised): 3.5 to 3.9 min each on 16 vCPUs.", "Of these, the runs added for the analysis of the shells (methods run: r²SCAN+U) used 62 vCPU-minutes.", "Of these, the runs added for the analysis of the band edges (methods run: r²SCAN+U) used 55 vCPU-minutes.", "A calculation may also rest on runs that weren't added for it."]}}